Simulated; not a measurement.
{"formula": "PbGa2UI8", "space_group": "P2/m", "property": "Bader charges", "method": {"name": "r²SCAN+U (U = 1 eV on uranium), with Bader's analysis of the density", "program": "our DFT code", "known_error": "In our tests on over 100 crystals, our DFT code's and VASP's mean charges of an element differed by 0.01 e in the median, and by about 0.3 e at most, in perchlorates, where our DFT code's match a calculation with all the electrons."}, "notes": ["A Bader charge is not an oxidation state: in a salt it's usually smaller, and in an alloy it also counts how the atoms share the space.", "Our own script averages the atoms' charges, and gives any maximum of the density on a bond between two like atoms of a non-metal or metalloid to those atoms.", "The values leave out spin–orbit coupling.", "The remaining notes are on the crystal's structure and ground state.", "The ground state's moments on uranium are the spins alone, without the orbital moments that spin–orbit coupling brings. The real moments on uranium, and their order, may be quite different, or they may vanish.", "In our tests on UO₂, CeO₂ and CeF₃, the gap in r²SCAN+U was about 1 to 3 eV too narrow (against the measured gaps in Chen and Kaltsoyannis, J. Phys. Chem. C 126, 11426, 2022; Lukens et al., Chemical Science, 2023; and Itoh et al., Journal of Luminescence, 2009).", "r²SCAN+U can choose the wrong magnetic order, or give one to a crystal that really has none."], "caution": "The crystal's structure or ground state is in some doubt; see the notes after the results.", "values": {"mean_charges_e": {"Pb": 1.04, "Ga": 0.59, "U": 2.01, "I": -0.53}, "mean_basin_volumes_Å3": {"Pb": 27.6, "Ga": 25.6, "U": 22.4, "I": 52.4}}, "structure": {"cell": {"a": 7.315, "b": 9.292, "c": 7.812, "beta": 91.46}, "sites": [["Pb", "1a", 0, 0, 0], ["Ga", "2l", 0.5, 0.2349, 0.5], ["U", "1b", 0, 0.5, 0], ["I", "2m", 0.2591, 0, 0.3409], ["I", "2n", 0.23, 0.5, 0.3181], ["I", "4o", 0.241, 0.2626, 0.8495]], "relaxed_in": "r²SCAN+U (U = 1 eV on uranium)", "starting_structure": "a calculated one from the Alexandria database"}, "ground_state": {"method": "r²SCAN+U", "program": "our DFT code", "energy_above_hull_meV_per_atom": 120, "magnetic_order": "antiferromagnetic", "kind_of_order_is_decided_in_this_method": false}, "notes_on_the_results": {"notes": ["The basins leave out 2% of the cell, where the density is under 0.001 electrons per bohr³.", "The remaining notes are on the crystal's structure and ground state.", "The magnetic order is undecided, since the lowest states are too close to rank with confidence. The spins lie 7.3 Å or more apart and hardly couple, so they would be paramagnetic at all but the lowest temperatures.", "The gap depends on the order: in r²SCAN+U and on the same k-points, another state, with a net moment of 2.0 μB per formula unit, has a gap that is 0.06 eV narrower.", "An order of the f orbitals shifts atoms by up to 0.02 Å, which is averaged out in the structure that is given.", "The ground state's band edges weren't searched for again with spin–orbit coupling, so its gap with that may be too wide."]}, "run_times": {"this_property": ["Our DFT code, r²SCAN+U single point with Bader charges (24 atoms, 36 k-points, spin-polarised): 3.1 min on 16 vCPUs (Intel Xeon)."]}}